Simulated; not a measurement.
{"formula": "CaY2O4", "space_group": "Cmcm", "property": "point defect", "of": {"defect": "Li on Ca's site"}, "method": {"name": "HSE06 supercell at one k-point, with the atoms held where r²SCAN left them after a search in PBEsol, and corrected for its size", "program": "VASP 6.6.1, with our DFT code for the band gap and the permittivities, and pydefect 0.10.1 for the correction", "known_error": "Only two deep acceptors' levels were checked, which were 0.06 and 0.13 eV deeper than measured; it binds localised holes less deeply than our study in r²SCAN, by up to 2 eV in the widest gaps."}, "notes": ["Charges from +3 to −1 were calculated, in a supercell of 70 atoms whose images lie 9.9 Å apart. There, at one mean-value k-point, away from Γ, VASP relaxed 15 defect structures with PBEsol, and then, with r²SCAN, the best at each charge that the defect held. A relaxation stops, often at its first step in the second functional, once it is predicted to gain under 4 meV more in the first or 8 meV in the second, and that gain is counted. One that runs out of steps may have up to 50 meV left. The size correction (after Kumagai and Oba) uses a static permittivity of 17 to 45 by axis.", "This Li has no valence electron left to give once the defect's charge is −1, so at +1 the further holes are on the host's atoms. Only the nearest neighbours are listed, so longer bonds may be left out.", "The remaining notes are on the crystal's structure and ground state.", "The gap in r²SCAN is typically 20 to 30% too narrow, by our tests."], "caution": "Some of these results are doubtful; see the notes after them.", "values": {"host_band_gap_eV": 4.72, "stable_charges": null, "transition_levels": [{"charges": "+1/-1", "above_valence_band_eV": null, "below_conduction_band_eV": null}]}, "structure": {"cell": {"a": 3.299, "b": 10.991, "c": 10.884}, "sites": [["Ca", "4c", 0, 0.1122, 0.25], ["Y", "8f", 0, 0.3677, 0.0745], ["O", "4a", 0, 0, 0], ["O", "4c", 0, 0.4673, 0.25], ["O", "8f", 0, 0.2673, 0.6133]], "relaxed_in": "r²SCAN", "starting_structure": "a calculated one from the Materials Project"}, "ground_state": {"method": "r²SCAN", "program": "our DFT code", "energy_above_hull_meV_per_atom": 74, "magnetic_order": "none"}, "notes_on_the_results": {"notes": ["VASP then ran HSE06 on three of the defect's structures and on the perfect cell, with the atoms held. Those are the states that were stable in r²SCAN or might become so, and the hybrid hasn't tested any other charge. The valence-band top is the perfect cell's highest level, moved by r²SCAN's step from its k-point to the true top, and the gap of 4.7 eV is HSE06's by our DFT code.", "As the Fermi level rises through the gap, the defect's charge seems to go from +1 to −1. (+1/−1) isn't settled: at a charge of 0, the study in r²SCAN, with self-interaction taken out, traps its hole, and the hybrid binds it less than that study does, and by under 0.6 eV if at all, on a structure from that study. Whatever that state's energy, the charges +1 and −1 cross 0.77 eV above the valence-band top and 3.95 eV below the conduction-band bottom, so the acceptor level is at least that deep. The charge of +1 may not be stable at all, since the state at a charge of 0 may lie lower.", "Counting from the valence-band top, the study from r²SCAN's energies, in the same gap, has (+1/0) unsettled at 0.57 eV; (0/−1) at 0.86 eV. That study's energy at a charge of 0 isn't plain r²SCAN's, whose self-interaction tends to spread a carrier. The trapped hole's energy is taken from its orbital, as calculated in the same structure without that carrier.", "At a charge of −1, it has 5 O at 1.97 to 2.78 Å, where Ca had 6 O at 2.29 to 2.59 Å (of which 2 O are now 3.37 Å away), and lies 0.8 Å off the site. At a charge of +1, it has 6 O at 2.01 to 2.62 Å, where Ca had 6 O at 2.29 to 2.59 Å, and 2 O atoms have moved 0.9 Å off their sites, and two O have formed a bond of 1.52 Å.", "At a charge of +1, HSE06 leaves a force of 0.8 eV/Å, net of any in the perfect cell, on an atom, so that state might gain up to some tenths of an eV by relaxing. With self-interaction taken out, the study in r²SCAN traps a hole 0.86 eV from the valence-band top, at a charge of 0. Methods can differ by half an eV or more on such a carrier, even on one structure.", "These further numbers aren't settled. A state at a charge of 0 isn't counted, since a carrier is bound less than in r²SCAN with its self-interaction taken out. If it is counted, then by HSE06's own states, at +1, 0 and −1, the metastable (0/−1) lies 0.45 eV above the valence-band top.", "HSE06 often makes so wide a gap too narrow, by a few tenths of an eV or, in the widest, by over 2 eV, so levels may lie further from one edge or both than is given, and one just inside the true gap may be missed.", "The remaining notes are on the crystal's structure and ground state.", "Another structure of this formula, one from the Materials Project in space group Fd-3m, lies 17 meV per atom below the crystal."]}, "run_times": {"this_property": ["Our DFT code, r²SCAN single point (14 atoms, 81 k-points): 7 s on 4 vCPUs (AMD EPYC).", "Our DFT code, HSE06 single point (14 atoms, 24 k-points): 10 s on 16 vCPUs (AMD EPYC).", "Our DFT code, r²SCAN single point with band energies (14 atoms, 96 k-points, bands at 4 k-points): 7 s on 4 vCPUs (AMD EPYC).", "Our DFT code, r²SCAN DFPT Γ-point phonons, permittivity and Born charges with their ground state (14 atoms, 81 k-points, further k-points of its own for the field's response): 35 s on 16 vCPUs (AMD EPYC).", "pydefect, finite-size charge corrections, 30 runs: 2 to 4 s each on 4 vCPUs (AMD EPYC), summing to 75 s.", "Its runs, timed or not, include those on the perfect crystal, and the semilocal search for the defect's structures."]}}